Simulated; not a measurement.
{"formula": "La2CeSi2", "space_group": "P4/mbm", "property": "electric field gradients and quadrupole couplings", "method": {"name": "r²SCAN", "program": "dft", "known_error": "In our tests on 74 crystals, none a known magnet or with a U, 83 quadrupole couplings lay typically 10% from the measured ones, but small ones can be far off, and in four salts with nearly degenerate d orbitals Fe's Mössbauer splittings were mostly 1.6 to 3 times too large."}, "notes": ["The gradients are for atoms at rest. Vzz is the tensor's principal value of largest size. A coupling is the size of eQVzz/h, for the isotope's tabulated quadrupole moment Q (Stone, IAEA, INDC(NDS)-0833, 2021).", "Spin–orbit coupling is left out, which can move the gradients at and beside Ce. In our tests it moved some heavy elements' by next to nothing, and Bi's in Bi₂Se₃ by over half.", "The remaining notes are on the crystal's structure and ground state.", "r²SCAN leaves the 4f electron of trivalent Ce at the Fermi level, which can make an insulator a metal. A partly filled 4f shell has several states in r²SCAN, and a calculation can end in one that is up to 0.1 eV per atom above the lowest.", "r²SCAN can give a metal moments that are too large, or that the real one lacks, and can choose the wrong order."], "caution": "Some of these results are doubtful; see the notes after them.", "structure": {"cell": {"a": 7.887, "c": 4.436}, "sites": [["La", "4g", 0.1773, 0.6773, 0], ["Ce", "2b", 0, 0, 0.5], ["Si", "4h", 0.3903, 0.8903, 0.5]], "relaxed_in": "r²SCAN", "starting_structure": "a calculated one from the Open Quantum Materials Database"}, "values": {"sites": {"La": {"Vzz_1e21_V_per_m2": 15.1, "asymmetry": 0.15, "Vzz_axis": "at right angles to c", "isotope": "139La", "quadrupole_coupling_size_MHz": 75.3, "highest_NQR_line_MHz": 16.1}, "Ce": {"Vzz_1e21_V_per_m2": null}, "Si": {"Vzz_1e21_V_per_m2": 2.34, "asymmetry": 0.32}}}, "ground_state": {"method": "r²SCAN", "program": "dft", "energy_above_hull_meV_per_atom": 27, "magnetic_order": "antiferromagnetic", "kind_of_order_is_decided_in_this_method": false}, "notes_on_the_results": {"notes": ["In 10²¹ V/m², Vzz comes out as +14.4 (asymmetry 0.09) at Ce. That isn't given as a value, since the f shell may be partly filled, and this calculation can't be relied on for which of its orbitals are filled.", "Among the atoms of La, Vzz lies along 2 different directions.", "At Si, a coarser mesh of k-points may change the gradient by up to a quarter, or by 0.04 × 10²¹ V/m² where it is small.", "The gradients are those of the magnetic state, whose order, uneven filling of the orbitals or slight distortion can give a site a gradient or an asymmetry that the structure's symmetry forbids. Where it makes a site's atoms differ, the largest is given. Vzz runs from +2.23 to +2.34 at Si. An NQR line leaves out the hyperfine field of that order, which would split it.", "The remaining notes are on the crystal's structure and ground state.", "The magnetic order is undecided, since the states that were compared may fill their orbitals differently."]}, "run_times": {"this_property": ["r²SCAN single point with electric field gradients, 2 runs (20 atoms, spin-polarised): 1.9 min (192 k-points) and 2.3 min (350 k-points) on 16 vCPUs (Intel Xeon)."]}}